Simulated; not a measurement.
{"title": "Selective deposition: MoF₆ [molybdenum hexafluoride] on a layer of the inhibitor SiMe₂(NMe₂)₂ [bis(dimethylamino)dimethylsilane] on bare W(110)", "layer": {"each_molecule_binds_by": "SiMe₂(NMe₂)₂ → SiC₄H₁₂N* + C₂H₆N*", "molecules_in_the_full_cell": 2, "molecules_per_nm2": 1.3, "note": "The layer is taken as given here, whether or not it would form and last at a process's temperature."}, "notation": "A star marks what is bound to the surface, and an inhibitor's group is written as its formula in square brackets.", "series": [{"series": "Selective deposition: MoF₆ [molybdenum hexafluoride] on a layer of SiMe₂(NMe₂)₂ [bis(dimethylamino)dimethylsilane] on each surface", "what_changes": "the surface"}, {"series": "Selective deposition: each precursor on a layer of SiMe₂(NMe₂)₂ [bis(dimethylamino)dimethylsilane] on bare W(110)", "what_changes": "the precursor"}, {"series": "Selective deposition: MoF₆ [molybdenum hexafluoride] on a layer of each inhibitor on bare W(110)", "what_changes": "the inhibitor"}], "method": {"slab": "The slab was cut from the bulk crystal, with 4 atomic layers. The lowest 2 are held at the bulk's places. Its pattern was then repeated in a wider cell. Learned potentials proposed the layer's packing. For this record DFT relaxed all but the 42 held atoms of the slab's 138 (W₈₄Si₂C₁₂H₃₆N₄), in a periodic cell of 12.94 by 12.94 Å at 118° (1.48 nm²) that is 27.5 Å high. Those atoms and that height are the full layer's.", "dft": "Plane-wave PAW DFT, with a cutoff of 570 eV (around which the plane waves fade out), a 2×2 mesh of k-points shifted from Γ by 0.5 and 0.5 of a step, Gaussian smearing of 0.2 eV and a dipole correction. Each gas is one molecule in a box, at the same cutoff. Structures were converged on r²SCAN+rVV10's own forces, to 0.05 eV/Å, or at worst 0.1, unless a doubt says otherwise, by our optimiser, in which a learned potential only chooses the next point. Each energy is then a single point with a search for lower electronic states, magnetic ones included. The values in optB88-vdW and rev-vdW-DF2 are such single points on r²SCAN+rVV10's structures, and not those methods' own minima or saddles.", "search": "The structures were proposed by the potential PET-MAD (PET-MAD-S 1.6, learned from r²SCAN without spin), with D3(BJ) added. For binding, the whole precursor was dropped on the layer from up to 32 starts, and the lowest were briefly annealed with the layer. A reaction's own start counts as bound too, unless the potential's way in to it has a hump that would hinder it. A lower start behind such a hump is noted, or listed as a reaction if it binds by over 1.8 eV. Each search's energies count from the lowest, in DFT, of a few forms of the layer alone, among them any lower one that it had itself made. These reactions were searched, unless a note says otherwise: the sort that is fastest on the clean face and up to two others, at the roomiest places that the layer leaves, and the likeliest of a few sorts of attack on the inhibitor. For each, the precursor was lowered into the layer from up to 32 starts, held with its bonds half made, and annealed. The lowest structures were climbed to saddles, or scanned along those bonds. Where the top was low, the precursor was also drawn back out by stages, to look for a higher point on its way in. DFT then converged the best path's top and its products, but didn't follow the path between them. A saddle has a negative curvature in DFT along the reacting bonds, and may have soft unstable motions besides. Where none was reached, the top is a structure that springs held, without the springs' energy, which can lie above or below the true saddle. Where the way in has a top too, the values are for the one whose free energy at 500 K is estimated to be higher, and each rate takes whichever is higher by its own method and temperature. A second learned potential also annealed some of the best structures, and its structure is used where DFT found that clearly lower. A lower pose or path, or another reaction altogether, may exist.", "warnings": "The optimiser's points go through the program's interface for dynamics, which can warn of a trajectory's energy whenever the search jumps to an unrelated structure. A real change of electronic state at a given structure shows against its single point, and is then listed as a doubt.", "states": "All of these are r²SCAN+rVV10's, unless a key names another method. An atom's number is its place in the cell, and a bonded neighbour is any atom within about 1.3 times the sum of the covalent radii, which at a saddle can be a mere contact. Energies count from the surface before the step, with any arriving gas far away. Atoms' moments are Hirshfeld's. The dipole is the whole cell's, and is positive where its positive end is on top. The room above a site is the mean distance to the inhibitors' nearest heavy atom from points 1.5, 3 and 4.5 Å above it, each counted up to 6 Å. Positions are those of the precursor and the atoms that hold it, with the vacuum along +z.", "rates": "Rates are by transition-state theory, from each named method's energies on r²SCAN+rVV10's structures, with a value for each temperature. The spread is the range of the methods' logarithms. rev-vdW-DF2 and optB88-vdW are close kin, so their agreement shows little. Gases are ideal, with their translation, rigid rotation, symmetry number and spin. Estimated vibrations come from a rule of ours, which turns a gas's rigid motions into soft vibrations and is fitted to calculated ones, so their prefactors are only typical ones. On 919 calculated states, most of them outside that fit, it misses the free energy's thermal part by 12% on average (about 13-fold in a rate at 280 °C), and by far more with bulky ligands, so it's shifted to match a like calculated state where there is one. Every site is taken to cover 0.2 nm², to match the calculated one, to ignore its neighbours and to trap each molecule that strikes it while it's empty. Desorption follows from that by detailed balance. “At once” marks a constant over kT/h, about 10¹³ s⁻¹, where this theory fails and no spread is given. A reaction's rate is how fast an unreacted site is converted for good, if that were its only reaction. A product can fall back until its by-product leaves, or until a further step uses it up, which is assumed to take a second. Only the time that a site spends unreacted is counted, so a rate can exceed that step's. A reaction with no barrier, whose product lies below the bound molecule, is taken straight from the gas, with no wait as that molecule, so its rate is an upper limit. The rate includes the wait for a molecule, so it can't exceed the collisions, and methods that all reach that limit may still differ on the barrier. Tunnelling, other conformers and a weakly bound molecule's free gliding are left out, so the spread isn't the whole error. These are single steps on an ideal face, and not rates of growth."}, "known_errors": ["This method's transition states missed our check against measurements: r²SCAN+rVV10 put 18 of 19, mostly of small molecules on silicon and metals, lower against the gas than experiments do, and was off by 0.38 eV on average (76% of their mean size, or 3.7 decades in a rate at 250 °C), and rev-vdW-DF2 by 0.30 eV (59%). A second check judged r²SCAN+rVV10's mean errors by pass marks that we fixed beforehand. Its measurements are mostly of small molecules, and its desorptions mostly of weakly bound ones, near 200 K. The 55 free-energy barriers to desorption from metals were 22% off, mostly too high, which passes, but is no better than guessing one value for all (rev-vdW-DF2 was 30% off, mostly too low, and misses). Without Au and Ag r²SCAN+rVV10's error is 32%, which would miss. The 31 on bare oxides and graphite were 18% off, which passes (rev-vdW-DF2 was 29% off, and misses). The 20 prefactors of desorption were 1.5 decades off, mostly too high, which only just passes, but is no better than guessing one value for all. The 16 free-energy barriers to a first reaction on metals were 26% off, mostly too low, which misses (rev-vdW-DF2 was 26% off, mostly too low, and misses). The 14 free-energy barriers to a layer's decomposition on metals were 51% off, mostly too high, which misses, and is no better than guessing one value for all (rev-vdW-DF2 was 50% off, and misses). The worst was four times too high, in a perfect layer that left its fragments no free site, and 3 more layers gave no value. The 10 chances that a precursor reacts at a collision were 4.2 decades off, too high in 8, which misses, and is no better than guessing one value for all (rev-vdW-DF2 was 4.0 decades off, too high in 8, and misses). About half of those references are our estimates from the dose that saturates a face, whereas the calculation is for its best site. The 12 chances that H₂ or CH₄ reacts at a collision with a metal were 1.6 decades off, too high in 12, which passes (rev-vdW-DF2 was 1.0 decades off, too high in 10, and passes). The 43 full layers' densities were 27% off, which misses. On metals the outcome was right for 42 of 43 molecules that react on heating, and 18 of 27 that leave whole, which misses. Another 5 of its slowest cases hadn't ended. No rate was checked for a precursor of Mo, Ru or Hf, on a native oxide, or for any precursor on a layer.", "The layer is one packing in a small periodic cell, on an ideal slab, and a missing molecule repeats in every cell. A real layer has a range of gaps, and boundaries and dirt, and can spread aside to make room. A co-reactant can also change it, as by hydrolysing a silane's remaining ligands. So these numbers don't say whether a real film grows. No barrier in a layer has been checked against a measurement.", "Forty cases on layers were searched again, from another seed and with twice the effort. In r²SCAN+rVV10, 76 bound states moved by 0.06 eV on average (5% of the binding), and three were lower by 0.2 to 0.9 eV. 126 reactions' tops moved by 0.15 eV (13% of their mean distance from the gas's level): 12 were lower by 0.2 to 1.3 eV, and 14 higher by 0.2 to 1.0. So the fastest rate at 250 °C moved over a hundredfold on 17 of 75 faces. Both searches share their potentials and their rules for sites, and can miss the same path.", "Outside the rates, energies are electronic ones, extrapolated to no smearing, with no zero-point, thermal or entropy terms and no spin–orbit coupling. They hold for this slab and coverage, and the slab's size wasn't varied for this case.", "These are calculated steps on ideal slabs, and no forecast of whether or where a film grows, even where the methods agree. A rule that we built on such steps called 22 of 50 published cases of selective deposition rightly (44%), where always saying “no selectivity” gets 25."], "on_the_full_layer": {"the_layer_alone": {"room_above_the_roomiest_site_Å": 2.9, "work_function_eV": 3.09, "dipole_e_Å": 1.61}, "binding": {"value": {"quantity": "adsorption energy of the whole precursor, which is negative where it binds", "eV": {"r²SCAN+rVV10": -3.2, "optB88-vdW": -2.54, "rev-vdW-DF2": -2.18}, "agreement": "The slab's 3 methods with dispersion agree on the sign, and span 1.02 eV, or 32% of r²SCAN+rVV10's value."}, "held_by": "bonding of its F to the face's W", "shortest_distances_Å": {"its F to the face's W": 2.08}, "height_of_its_Mo_above_the_undisturbed_layer's_highest_heavy_atom_Å": -0.1, "bader_charge_of_the_bound_molecule_e": -1.81}, "reactions": [{"sort": "scission of its Mo–F bond", "equation": "MoF₆ → MoF₅* + F*", "outcome": "DFT converged a saddle.", "doubts": ["Some of these results are doubtful; see the notes after them."], "values": [{"quantity": "energy of the saddle, from the layer and the gas apart", "eV": {"r²SCAN+rVV10": -3.05, "optB88-vdW": -2.48, "rev-vdW-DF2": -2.15}, "agreement": "The slab's 3 methods with dispersion agree on the sign, and span 0.90 eV, or 30% of r²SCAN+rVV10's value."}, {"quantity": "barrier, from the bound precursor to the saddle", "eV": {"r²SCAN+rVV10": 0.16, "optB88-vdW": 0.06, "rev-vdW-DF2": 0.03}, "agreement": "The slab's 3 methods with dispersion span 0.13 eV, or 81% of r²SCAN+rVV10's value."}, {"quantity": "that top less the same reaction's on the clean face, each from its own reactants apart, in its own cell and at its own best site, which needn't be the same one", "eV": {"r²SCAN+rVV10": 0.2, "optB88-vdW": 0.22, "rev-vdW-DF2": 0.46}, "agreement": "The slab's 3 methods with dispersion agree on the sign, and span 0.26 eV, or 130% of r²SCAN+rVV10's value."}, {"quantity": "reaction energy with all the products on the surface, from the layer and the gas apart", "eV": {"r²SCAN+rVV10": -4.5, "optB88-vdW": -3.79, "rev-vdW-DF2": -3.56}, "agreement": "The slab's 3 methods with dispersion agree on the sign, and span 0.94 eV, or 21% of r²SCAN+rVV10's value."}], "states": [{"state": "the reaction's top", "energy_eV": -3.05, "lengths_Å": {"Mo139–F141": 2.49, "F141–W70": 3.14}, "height_of_its_Mo_above_the_undisturbed_layer's_highest_heavy_atom_Å": -1.2, "bonded_neighbours_Å": {"W70": "F145 2.17, 10 W at 2.71 to 3.25, Mo139 3.19", "Mo139": "F140 1.92, F144 1.92, F145 2.02, F143 2.07, F142 2.34, F141 2.49, W74 2.65, W79 3.12, W70 3.19", "F141": "W69 1.95, Mo139 2.49"}, "bader_charges_e": {"W70": 0.27, "Mo139": 1.87, "F141": -0.71}, "moments_muB": {"cell": 1.06, "W70": -0.03, "Mo139": 1.01, "F141": 0.0}, "work_function_eV": 3.91, "dipole_e_Å": 0.93}, {"state": "the products on the surface", "energy_eV": -4.5, "lengths_Å": {"Mo139–F141": 4.29, "F141–W70": 3.37}, "height_of_its_Mo_above_the_undisturbed_layer's_highest_heavy_atom_Å": -1.6, "bonded_neighbours_Å": {"W70": "F145 2.13, 10 W at 2.69 to 3.34, Mo139 2.74", "Mo139": "F140 1.95, F145 2.01, F143 2.04, F144 2.08, F142 2.19, W74 2.55, W70 2.74, W79 2.87, W69 3.05", "F141": "W65 1.91"}, "bader_charges_e": {"W70": 0.27, "Mo139": 1.58, "F141": -0.69}, "moments_muB": {"cell": 0.99, "W70": -0.04, "Mo139": 0.91, "F141": 0.0}, "work_function_eV": 3.86, "dipole_e_Å": 0.98}], "notes_on_the_results": {"doubts": ["Its saddle wasn't followed down to the reactants and the products.", "The search moved inhibitors by up to 2.2 Å across the face, and the energies include that. No barrier to those moves was calculated, so the layer may block more than this shows.", "Bonds that the equation doesn't show have changed in the reaction's top (Mo139–F142 parted), and its energy includes that."]}}, {"sort": "the reaction of a pose as DFT relaxed it", "equation": "MoF₆ → its products* (Mo–F parted)", "outcome": "A pose that the learned potential had reached from the gas, with springs keeping the precursor whole, reacted as DFT relaxed it. No barrier before that pose was searched for.", "doubts": ["Some of these results are doubtful; see the notes after them."], "values": [{"quantity": "reaction energy with all the products on the surface, from the layer and the gas apart", "eV": {"r²SCAN+rVV10": -4.54, "optB88-vdW": -3.84, "rev-vdW-DF2": -3.55}, "agreement": "The slab's 3 methods with dispersion agree on the sign, and span 0.99 eV, or 22% of r²SCAN+rVV10's value."}], "states": [{"state": "the products on the surface", "energy_eV": -4.54, "height_of_its_Mo_above_the_undisturbed_layer's_highest_heavy_atom_Å": -1.6, "bonded_neighbours_Å": {"Mo139": "F140 1.95, F144 2.02, F145 2.04, F141 2.05, F143 2.07, W74 2.62, W70 2.64, W79 2.91, W69 3.00"}, "bader_charges_e": {"Mo139": 1.64}, "moments_muB": {"cell": 1.01, "Mo139": 0.92}, "work_function_eV": 3.89, "dipole_e_Å": 0.95}], "positions_Å": {"the products on the surface": "W69 4.84 4.95 12.71; W70 4.55 7.73 12.66; W74 7.40 5.98 12.64; W77 10.09 4.28 12.59; W78 9.96 7.10 12.78; W79 7.13 8.72 12.72; Mo139 6.02 6.88 14.68; F140 5.99 6.84 16.63; F141 4.86 5.19 14.78; F142 10.21 5.51 14.23; F143 7.18 8.58 14.83; F144 7.86 6.06 14.75; F145 4.12 7.62 14.75"}, "notes_on_the_results": {"doubts": ["The search moved inhibitors by up to 2.4 Å across the face, and the energies include that. No barrier to those moves was calculated, so the layer may block more than this shows."]}}], "not_searched": ["No further reaction was searched, since in the learned potential the precursor reacts freely with the face itself."], "rates": {"celsius": [250, 400, 550], "gas_pressure_Pa": 10, "log10_collisions_with_a_site_per_second": [4.2, 4.1, 4.1], "the_whole_molecule": {"vibrations": "estimated", "entropy_of_adsorption_J_per_mol_K_at_400_C_and_1_bar": -166, "desorption": {"log10_prefactor_per_second_at_400_C": 16.6, "arrhenius_activation_energy_eV_at_400_C": {"r²SCAN+rVV10": 3.09, "rev-vdW-DF2": 2.07, "optB88-vdW": 2.43}, "log10_rate_constant_per_second": {"r²SCAN+rVV10": [-13.2, -6.6, -2.4], "rev-vdW-DF2": [-3.4, 1.1, 3.9], "optB88-vdW": [-6.9, -1.6, 1.7], "spread": [9.8, 7.7, 6.3]}}, "log10_share_of_sites_taken_if_it_did_not_react": {"r²SCAN+rVV10": [0.0, 0.0, 0.0], "rev-vdW-DF2": [0.0, 0.0, -0.2], "optB88-vdW": [0.0, 0.0, 0.0], "spread": [0.0, 0.0, 0.2]}}, "reactions": [{"equation": "MoF₆ → MoF₅* + F*", "vibrations": "estimated", "over_its_transition_state_from_the_bound_molecule": {"log10_prefactor_per_second_at_400_C": 13.2, "log10_rate_constant_per_second": {"r²SCAN+rVV10": [11.2, 11.6, 11.9], "rev-vdW-DF2": [12.4, 12.5, 12.7], "optB88-vdW": [12.1, 12.4, 12.5], "spread": [1.2, 0.9, 0.8]}}, "log10_rate_per_site_per_second_if_it_were_the_only_reaction": {"r²SCAN+rVV10": [4.2, 4.1, 4.1], "rev-vdW-DF2": [4.2, 4.1, 4.1], "optB88-vdW": [4.2, 4.1, 4.1], "spread": [0.0, 0.0, 0.0]}}, {"equation": "MoF₆ → its products* (Mo–F parted)", "note": "No barrier was found on the path to its product, so its rate is an upper limit.", "vibrations": "estimated", "log10_chance_that_a_colliding_molecule_reacts_before_it_leaves": {"r²SCAN+rVV10": [0.0, 0.0, 0.0], "rev-vdW-DF2": [0.0, 0.0, 0.0], "optB88-vdW": [0.0, 0.0, 0.0], "spread": [0.0, 0.0, 0.0]}, "log10_rate_per_site_per_second_if_it_were_the_only_reaction": {"r²SCAN+rVV10": [4.2, 4.1, 4.1], "rev-vdW-DF2": [4.2, 4.1, 4.1], "optB88-vdW": [4.2, 4.1, 4.1], "spread": [0.0, 0.0, 0.0]}}]}}, "on_the_layer_with_one_molecule_missing": {"the_layer_alone": {"room_above_the_roomiest_site_Å": 4.9, "work_function_eV": 3.68, "dipole_e_Å": 1.12}, "binding": {"value": {"quantity": "adsorption energy of the whole precursor, which is negative where it binds", "eV": {"r²SCAN+rVV10": -3.95, "optB88-vdW": -3.32, "rev-vdW-DF2": -3.08}, "agreement": "The slab's 3 methods with dispersion agree on the sign, and span 0.87 eV, or 22% of r²SCAN+rVV10's value."}, "held_by": "bonding of its F to the face's W and bonding of its Mo to the face's W", "shortest_distances_Å": {"its F to the face's W": 2.02}, "height_of_its_Mo_above_the_undisturbed_layer's_highest_heavy_atom_Å": -0.9, "bader_charge_of_the_bound_molecule_e": -1.96}, "reactions": [{"sort": "scission of its Mo–F bond", "equation": "MoF₆ → MoF₅* + F*"}, {"sort": "the reaction of a pose as DFT relaxed it", "equation": "MoF₆ → its products* (Mo–F parted)", "outcome": "A pose that the learned potential had reached from the gas, with springs keeping the precursor whole, reacted as DFT relaxed it. No barrier before that pose was searched for.", "values": [{"quantity": "reaction energy with all the products on the surface, from the layer and the gas apart", "eV": {"r²SCAN+rVV10": -5.99, "optB88-vdW": -5.36, "rev-vdW-DF2": -5.19}, "agreement": "The slab's 3 methods with dispersion agree on the sign, and span 0.80 eV, or 13% of r²SCAN+rVV10's value."}], "states": [{"state": "the products on the surface", "energy_eV": -5.99, "height_of_its_Mo_above_the_undisturbed_layer's_highest_heavy_atom_Å": -1.5, "bonded_neighbours_Å": {"Mo112": "F115 1.87, F114 2.02, F116 2.02, F117 2.03, W83 2.49, W66 2.85, W78 2.97, W67 3.03"}, "bader_charges_e": {"Mo112": 1.44}, "moments_muB": {"cell": 0.6, "Mo112": 0.58}, "work_function_eV": 4.05, "dipole_e_Å": 0.82}], "positions_Å": {"the products on the surface": "W66 -0.49 8.13 12.66; W67 -0.76 10.93 12.73; W78 -3.07 7.10 12.76; W79 -5.83 8.71 12.66; W80 -5.97 11.51 12.63; W84 -3.48 12.57 12.88; Mo112 -2.18 9.15 14.72; F113 -5.72 10.17 14.24; F114 -0.45 8.11 14.76; F115 -3.54 9.84 15.81; F116 -0.96 10.74 14.92; F117 -3.00 7.30 14.91; F118 -3.41 12.54 14.77"}}], "not_searched": ["No further reaction was searched, since in the learned potential the precursor reacts freely with the face itself."], "note_on_the_rates": "The bound precursor hardly leaves at these temperatures, so its metal is taken up however slowly it then reacts.", "rates": {"celsius": [250, 400, 550], "gas_pressure_Pa": 10, "log10_collisions_with_a_site_per_second": [4.2, 4.1, 4.1], "the_whole_molecule": {"vibrations": "estimated", "entropy_of_adsorption_J_per_mol_K_at_400_C_and_1_bar": -166, "desorption": {"log10_prefactor_per_second_at_400_C": 16.6, "arrhenius_activation_energy_eV_at_400_C": {"r²SCAN+rVV10": 3.84, "rev-vdW-DF2": 2.97, "optB88-vdW": 3.2}, "log10_rate_constant_per_second": {"r²SCAN+rVV10": [-20.4, -12.2, -7.0], "rev-vdW-DF2": [-12.1, -5.7, -1.6], "optB88-vdW": [-14.3, -7.4, -3.1], "spread": [8.3, 6.5, 5.4]}}, "log10_share_of_sites_taken_if_it_did_not_react": {"r²SCAN+rVV10": [0.0, 0.0, 0.0], "rev-vdW-DF2": [0.0, 0.0, 0.0], "optB88-vdW": [0.0, 0.0, 0.0], "spread": [0.0, 0.0, 0.0]}}, "reactions": [{"equation": "MoF₆ → MoF₅* + F*"}, {"equation": "MoF₆ → its products* (Mo–F parted)", "note": "No barrier was found on the path to its product, so its rate is an upper limit.", "vibrations": "estimated", "log10_chance_that_a_colliding_molecule_reacts_before_it_leaves": {"r²SCAN+rVV10": [0.0, 0.0, 0.0], "rev-vdW-DF2": [0.0, 0.0, 0.0], "optB88-vdW": [0.0, 0.0, 0.0], "spread": [0.0, 0.0, 0.0]}, "log10_rate_per_site_per_second_if_it_were_the_only_reaction": {"r²SCAN+rVV10": [4.2, 4.1, 4.1], "rev-vdW-DF2": [4.2, 4.1, 4.1], "optB88-vdW": [4.2, 4.1, 4.1], "spread": [0.0, 0.0, 0.0]}}]}}, "run_times": ["annealing of the layer with the learned potential PET-MAD and D3(BJ), 2 runs (111 to 138 atoms): 245 to 352 s each on 16 vCPUs (AMD EPYC).", "search for the precursor's poses on the layer with the learned potential PET-MAD and D3(BJ), 2 runs (118 to 145 atoms): 518 to 620 s each on 16 vCPUs (AMD EPYC, Intel Xeon).", "search for the precursor's reaction in the layer with the learned potential PET-MAD and D3(BJ), 2 runs (118 to 145 atoms): 1,274 to 3,736 s each on 16 vCPUs (Intel Xeon).", "r²SCAN+rVV10 relaxation of a molecule in the DFT code, with the learned potential PET-MAD choosing the steps (7 atoms): 32 s on 8 vCPUs (AMD EPYC).", "r²SCAN+rVV10 single point of a molecule in the DFT code, with a search for lower electronic states (7 atoms): 32 s on 8 vCPUs (AMD EPYC).", "r²SCAN+rVV10 relaxation, with the learned potential PET-MAD choosing the steps, 10 runs (111 to 145 atoms): 72 to 2,329 s each on 16 vCPUs (AMD EPYC, Intel Xeon).", "anneals by molecular dynamics, and relaxations with a learned potential, and not DFT, 4 runs (118 to 145 atoms): 149 to 169 s each on one shared H100.", "r²SCAN+rVV10 single point, with a search for lower electronic states, 10 runs (111 to 145 atoms): 919 to 3,680 s each on 16 vCPUs (AMD EPYC, Intel Xeon).", "r²SCAN+rVV10 relaxation, with the learned potential PET-MAD choosing the steps, 5 runs (118 to 145 atoms): 384 to 2,462 s each on 32 vCPUs (AMD EPYC, Intel Xeon).", "r²SCAN+rVV10 single point, with a search for lower electronic states, 6 runs (118 to 145 atoms): 316 to 1,972 s each on 32 vCPUs (AMD EPYC, Intel Xeon).", "r²SCAN+rVV10 search for a saddle in the DFT code, with the learned potential PET-MAD choosing the steps, 2 runs (118 to 145 atoms): 1,159 to 3,155 s each on 16 vCPUs (Intel Xeon).", "r²SCAN+rVV10 search for a saddle in the DFT code, with the learned potential PET-MAD choosing the steps (145 atoms): 1,578 s on 32 vCPUs (AMD EPYC).", "rev-vdW-DF2 single point, with a search for lower electronic states, 3 runs (111 to 138 atoms): 396 to 1,970 s each on 16 vCPUs (AMD EPYC, Intel Xeon).", "optB88-vdW single point, with a search for lower electronic states, 3 runs (111 to 138 atoms): 430 to 1,676 s each on 16 vCPUs (AMD EPYC, Intel Xeon).", "rev-vdW-DF2 single point of a molecule in the DFT code, with a search for lower electronic states (7 atoms): 16 s on 8 vCPUs (AMD EPYC).", "optB88-vdW single point of a molecule in the DFT code, with a search for lower electronic states (7 atoms): 19 s on 8 vCPUs (AMD EPYC).", "rev-vdW-DF2 single point, with a search for lower electronic states, 7 runs (118 to 145 atoms): 340 to 948 s each on 32 vCPUs (AMD EPYC, Intel Xeon).", "optB88-vdW single point, with a search for lower electronic states, 7 runs (118 to 145 atoms): 278 to 903 s each on 32 vCPUs (AMD EPYC, Intel Xeon)."]}